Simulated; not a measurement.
{"formula": "LaYIrO6", "space_group": "P-31c", "property": "dielectric response", "method": {"name": "r²SCAN finite displacements for the vibrations and the Born charges, by forces and Berry phases, and HSE06 perturbation theory for the electronic permittivity, at 0 K, in its magnetic order and averaged over that order's domains", "program": "dft", "known_error": "In our tests of this method on magnetic insulators in which HSE06 gave a value, most of them with a U, the electronic permittivity was typically 5% from the measured one (12 crystals, whose mean errors reached 10%), and the static one typically 7% (15, many measured at room temperature, whose mean errors reached 21%), but no tested crystal had a moment on a 4d or 5d metal."}, "notes": ["Perturbation theory here doesn't take r²SCAN with spin, so the electronic permittivity is HSE06's, on the same structure.", "The indices and the reflectance, at normal incidence, hold well below the gap and above the vibrations, and the polarisability is by Clausius and Mossotti's relation. A single permittivity is a mean over directions, and the single index and the reflectance follow from the mean electronic permittivity. The principal indices are listed lowest first, and the birefringence is their spread.", "Tensors have x along a and y in the plane of a and b, and a Born tensor is that of the atom at its site's listed position, with a row for each direction of the field.", "The listed frequencies are harmonic, at Γ and transverse, with each degenerate set given once. Stability away from Γ wasn't calculated.", "The values leave out spin–orbit coupling.", "The remaining notes are on the crystal's structure and ground state.", "With spin–orbit coupling a gap in r²SCAN is usually too narrow, so it needn't be nearer the real one than the gap without.", "The magnetic orders were compared without spin–orbit coupling, which is strong on Ir, and can change which is lowest.", "r²SCAN can choose the wrong magnetic order, or give one to a crystal that really has none."], "caution": "Some of these results are doubtful; see the notes after them.", "values": {"static_permittivity": null, "electronic_permittivity": 5.21, "ionic_permittivity": null, "refractive_index": 2.28, "principal_refractive_indices": [2.182, 2.331, 2.331], "birefringence": 0.148, "reflectance_below_the_gap": 0.153, "electronic_polarisability_Å3_per_formula_unit": 18.5, "static_permittivity_tensor": null, "electronic_permittivity_tensor": [[5.43, 0, 0], [0, 5.43, 0], [0, 0, 4.76]], "born_charges_e": [{"site": "La", "mean": 5.19, "tensor": [[4.82, -1.15, 0], [1.15, 4.82, 0], [0, 0, 5.94]]}, {"site": "Y", "mean": 3.78, "tensor": [[4.87, 0, 0], [0, 4.87, 0], [0, 0, 1.61]]}, {"site": "Ir", "mean": 6.88, "tensor": [[7.32, 0, 0], [0, 7.32, 0], [0, 0, 5.99]]}, {"site": "O", "mean": -2.64, "tensor": [[-2.54, -1.04, -0.29], [-0.57, -3.13, -1.42], [-0.15, -1.51, -2.26]]}], "infrared_active_frequencies_cm-1": [47, 95, 122, 124, 157, 230, 232, 303, 388, 410, 430, 516, 526, 531], "permittivity_that_each_adds": null, "other_optical_frequencies_cm-1": [78, 84, 105, 162, 187, 243, 269, 301, 313, 337, 405, 419, 434, 529, 529, 548, 554, 691, 695, 716], "highest_polar_longitudinal_frequency_cm-1": 706}, "structure": {"cell": {"a": 5.516, "c": 10.064}, "sites": [["La", "2b", 0, 0, 0], ["Y", "2c", "1/3", "2/3", 0.25], ["Ir", "2d", "2/3", "1/3", 0.25], ["O", "12i", 0.0428, 0.3803, 0.6409]], "relaxed_in": "r²SCAN", "starting_structure": "a calculated one from the Alexandria database"}, "ground_state": {"method": "r²SCAN", "program": "dft", "energy_above_hull_meV_per_atom": 64, "magnetic_order": "antiferromagnetic"}, "notes_on_the_results": {"notes": ["The static permittivity is too unsure to count as a result. A polar vibration, at 47 cm⁻¹, is too near zero to tell whether the crystal would distort, since for such a vibration a real frequency under 60 cm⁻¹ can't be told from an imaginary one. As calculated, the static permittivity would be 26.1 in the plane of a and b and 32.0 along c, with a mean of 28.1. The polar vibrations' mean frequency, weighted by what each adds and taken over inverse squares, is only roughly 87 cm⁻¹.", "The lowest optical vibration's kinetic energy is 39% O, 22% Y, 21% Ir and 18% La, and the highest one's 100% O.", "Where the gap without exact exchange is narrow or closed, as it is here, HSE06's electronic permittivity can be far off.", "The structure's symmetry forbids piezoelectricity.", "For comparison, the crystal was relaxed again and calculated wholly in PBEsol, with a U of 2.5 eV on Ir. Its volume there is 1.8% smaller. Its gap on the k-mesh is then 0.45 eV. That gives a mean electronic permittivity of 7.99 and no firm static one, with the lowest vibration at 43 cm⁻¹. That relaxation, and any run in PBEsol with phonons or Berry phases, count in this record's times, but not in its values.", "The remaining notes are on the crystal's structure and ground state.", "The ground state's band edges weren't searched for again with spin–orbit coupling, so its gap with that may be too wide.", "Without a U, the gap in r²SCAN of a compound with moments on an open d shell can be several times too narrow."]}, "run_times": {"this_property": ["r²SCAN finite-difference Γ-point phonons with their ground state (36 atoms, 72 k-points, spin-polarised): 44 min on 16 vCPUs (AMD EPYC).", "r²SCAN single point with Berry-phase polarisation, 28 runs (36 atoms, 112 k-points, spin-polarised): 34 s to 3.4 min each on 16 vCPUs, summing to 53 min.", "HSE06 single point (36 atoms, 16 k-points, spin-polarised): 3.7 min on 16 vCPUs (Intel Xeon).", "HSE06 DFPT permittivity and Born charges with their ground state (36 atoms, 16 k-points, further k-points of its own for the field's response, spin-polarised): 16 min on 32 vCPUs (Intel Xeon).", "PBEsol+U single point (36 atoms, 16 k-points, spin-polarised): 35 s on 4 vCPUs (AMD EPYC).", "PBEsol+U single point, 2 runs (36 atoms, spin-polarised): 25 s (72 k-points) and 27 s (96 k-points) on 16 vCPUs (AMD EPYC).", "PBEsol+U relaxation (36 atoms, 45 k-points, spin-polarised, 6 steps): 31 s on 16 vCPUs (AMD EPYC).", "PBEsol+U single point with band energies, 3 runs (36 atoms, 72 k-points, spin-polarised): from 35 s (bands at 20 k-points) to 88 s (bands at 93 k-points) on 16 vCPUs (AMD EPYC), summing to 2.7 min.", "PBEsol+U DFPT Γ-point phonons, permittivity and Born charges with their ground state (36 atoms, 72 k-points, further k-points of its own for the field's response, spin-polarised): 15 min on 16 vCPUs (AMD EPYC).", "Together these used 40 vCPU-hours."]}}